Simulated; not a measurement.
{"formula": "Hf5Sn4", "space_group": "P6_3/mcm", "property": "plasma frequency and Fermi velocity", "method": {"name": "r²SCAN", "program": "The DFT code and BoltzTraP2 26.3.1", "known_error": "In our tests on 28 metals, its plasma frequencies missed the measured ones by 13% in the median and were mostly too high, most of all in the magnets Fe and FeSn, at 1.7 and 2.6 times the measured."}, "notes": ["BoltzTraP2 interpolated the bands from 14895 irreducible k-points. The sums over the Fermi surface are at 300 K, without spin–orbit coupling. The plasma frequency is Drude's, unscreened. All electrons are taken to have one mean free path λ, which isn't calculated. Correlations that make electrons heavier are left out."], "caution": "The crystal's structure or ground state is in some doubt; see the notes after the results.", "values": {"plasma_frequency_eV": 3.08, "rms_fermi_velocity_1e5_m_per_s": 4.31, "resistivity_times_mean_free_path_1e-16_ohm_m2": 23.2, "lowest_plasma_frequency_eV": 2.54, "highest_plasma_frequency_eV": 3.95, "resistivity_times_mean_free_path_along_best_axis_1e-16_ohm_m2": 15.2, "resistivity_times_mean_free_path_along_worst_axis_1e-16_ohm_m2": 31.6}, "structure": {"cell": {"a": 8.732, "c": 5.883}, "sites": [["Hf", "4d", "1/3", "2/3", 0], ["Hf", "6g", 0.2815, 0, 0.25], ["Sn", "2b", 0, 0, 0], ["Sn", "6g", 0.6127, 0, 0.25]], "relaxed_in": "r²SCAN", "starting_structure": "a calculated one from the Materials Project"}, "ground_state": {"method": "r²SCAN", "program": "dft", "energy_above_hull_meV_per_atom": 0, "magnetic_order": "none"}, "notes_on_the_results": {"notes": ["The plasma frequency is 2.54 eV in the ab plane and 3.95 along c, with a root mean square of 3.08. On their own k-mesh, these sums have 0.42 states per eV and atom at the Fermi level.", "The resistivity times λ is 31.6 × 10⁻¹⁶ Ω m² in the ab plane and 15.2 along c, with a harmonic mean of 23.2.", "The remaining notes are on the crystal's structure and ground state.", "Learned potentials relaxed some other structures of this formula and put them higher, and DFT didn't calculate them, so one may still be lower."]}, "run_times": {"this_property": ["r²SCAN single point with band energies, 31 runs (18 atoms, 175 k-points): from 18 s (bands at 30 k-points) to 4.9 min (bands at 1,241 k-points) on 16 vCPUs (AMD EPYC), summing to 75 min.", "BoltzTraP2, band interpolation and Boltzmann transport, 6 runs (18 atoms, 9 bands): from 3 s (60 irreducible k-points) to 38 s (2,093 irreducible k-points) on 4 vCPUs (Intel Xeon), summing to 62 s.", "BoltzTraP2, band interpolation and Boltzmann transport, 2 runs (18 atoms, 9 bands): 2.6 min (5,408 irreducible k-points) and 22 min (14,895 irreducible k-points) on 32 vCPUs.", "Together these used 33 vCPU-hours."]}}